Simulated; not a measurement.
{"formula": "NiCr2O4", "space_group": "Fd-3m", "property": "relaxed structure and ground state", "method": {"name": "BLYP", "program": "dft", "in_general": "The crystal is relaxed with density functional theory in a plane-wave PAW code, using BLYP, a GGA functional, with spin. DFT starts from a learned potential's guess (PET-MAD or PET-OMat) where that lies near the starting structure, and from the starting structure too where the guess goes far. A few collinear magnetic orders are tried wherever a moment survives, and the relaxation keeps the starting symmetry unless such an order lowers it. All this is at 0 K, for perfectly ordered crystals, without zero-point energy, spin–orbit coupling, a Hubbard U or long-range dispersion forces.", "caveats": ["The ground state's runs didn't search the filling of the open d or f shell, so a state of lower energy, perhaps with a gap, may have been missed."]}, "structure": {"origin_choice": 2, "cell": {"a": 8.43}, "sites": [["Ni", "8a", 0.125, 0.125, 0.125], ["Cr", "16d", 0.5, 0.5, 0.5], ["O", "32e", 0.2625, 0.2625, 0.2625]], "relaxed_in": "BLYP", "starting_structure": "a measured one from the Crystallography Open Database", "before_relaxation": {"space_group": "Fd-3m", "origin_choice": 2, "cell": {"a": 8.309}, "sites": [["Ni", "8a", 0.125, 0.125, 0.125], ["Cr", "16d", 0.5, 0.5, 0.5], ["O", "32e", 0.2615, 0.2615, 0.2615]]}}, "values": {"volume_Å3_per_atom": 10.7, "density_g_per_cm3": 5.03, "formation_energy_eV_per_atom": -1.748, "band_gap_eV": 0.0, "magnetic_order": "ferrimagnetic", "net_spin_moment_μB_per_formula_unit": 4.0, "largest_atomic_spin_moment_μB": 2.32}, "measured": ["Measured at 302 K: a = 8.309 Å (Ueno et al., Acta Crystallographica C, 1999; COD 2009226). The relaxed volume is 4.4% larger. In the measured cell, the relaxed fractional coordinates put every atom within 0.02 Å of its measured place."], "notes_on_the_results": {"notes": ["Relaxed NiCr₂O₄: space group Fd-3m, 14 atoms in the primitive cell, 10.70 Å³ per atom, 5.03 g/cm³", "Neighbours: Ni has 4 O at 2.01 Å [NiO₄ tetrahedron]. Cr has 6 O at 2.01 Å [CrO₆ octahedron, angles 84 to 96°]. O has 3 Cr at 2.01 Å and 1 Ni at 2.01 Å. The shortest Cr–Cr distance is 2.98 Å, Ni–Cr 3.49 Å and Ni–Ni 3.65 Å.", "Formation energy: −1.748 eV per atom, from ferromagnetic fcc Ni (space group Fm-3m), antiferromagnetic bcc Cr (space group Im-3m) and O₂ molecules.", "Magnetism: undecided, since the lowest states are too close to rank with confidence. One has a net moment of 1.0 μB per formula unit, and the results here are for another, which is ferrimagnetic, with a net moment of 4.00 μB per formula unit (μ₀M = 0.623 T). Spins are parallel out to 2.98 Å, and opposed in all of the Cr–Ni pairs at 3.49 Å and in none of the Ni–Ni pairs at 3.65 Å. The moments within atomic spheres, whose radii are about 0.4 of each atom's shortest bond and so grow with it, are Ni −1.29, Cr 2.32, O −0.05 μB.", "This is the lowest state found from 19 collinear starts. On the structure to which parallel spins first relaxed, rougher runs with fewer k-points give the states these energies in meV per Ni or Cr atom, by the share of pairs that are opposed: this order (none of Cr–Cr at 2.99 Å, all of Cr–Ni at 3.51 Å and none of Ni–Ni at 3.66 Å), −171; half of Cr–Cr at 2.99 Å, 3/4 of Cr–Ni at 3.51 Å and none of Ni–Ni at 3.66 Å, −161; 2/3 of Cr–Cr at 2.99 Å, half of Cr–Ni at 3.51 Å and half of Ni–Ni at 3.66 Å, −141; parallel, 0. With each relaxed and with the full k-points, this state lies 146 meV per Ni or Cr atom below parallel spins. The list leaves out further states, from −136 up.", "Parallel spins gain 27 meV per Ni or Cr atom on leaving the crystal's symmetry, under which the electrons share a degenerate level's orbitals equally. That comes from filling some of those orbitals rather than others, together with the distortion, and mostly from the filling if the atoms hardly move. The comparison of the orders allows for it.", "Band gap (BLYP): none, so it is a metal. The density of states at the Fermi level, averaged over about 0.1 eV, is 0.68 per eV per atom. Its spin polarisation is 100%, in favour of the majority spin. It is a half-metal: the minority spin has a gap of 1.61 eV, with the Fermi level 1.09 eV above the gap's lower edge."]}, "run_times": {"this_calculation": ["BLYP single point, 9 runs (14 atoms, spin-polarised): from 8 s (4×4×4 k-mesh) to 32 s (5×5×5 k-mesh, light settings) on 4 vCPUs (Intel Xeon), summing to 2.7 min.", "BLYP relaxation (14 atoms, 7×7×7 k-mesh, spin-polarised, 5 steps): 29 s on 16 vCPUs (AMD EPYC).", "BLYP single point, 13 runs: from 5 s (14 atoms, 5×5×5 k-mesh, light settings) to 36 s (28 atoms, 64 k-points, spin-polarised, light settings) on 4 vCPUs (Intel Xeon), summing to 3.9 min.", "BLYP single point, 2 runs (spin-polarised): 8 s (14 atoms, 676 k-points) and 20 s (28 atoms, 64 k-points, light settings) on 16 vCPUs.", "BLYP relaxation, 5 runs (spin-polarised): from 6 s (14 atoms, 7×7×7 k-mesh, 5 steps) to 29 s (28 atoms, 64 k-points, 8 steps) on 16 vCPUs, summing to 71 s.", "BLYP single point with band energies (14 atoms, 9×9×9 k-mesh, bands at 68 k-points, spin-polarised): 9 s on 16 vCPUs (AMD EPYC).", "BLYP single point with band energies (14 atoms, 9×9×9 k-mesh, bands at 2 k-points, spin-polarised): 10 s on 4 vCPUs (AMD EPYC).", "Together these used 64 vCPU-minutes."]}}